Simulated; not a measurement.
{"formula": "He2CaZrF6", "space_group": "Fm-3m", "property": "relaxed structure and formation energy", "method": {"name": "r²SCAN", "program": "dft", "known_error": "On oxides and halides in our tests, it missed measured formation enthalpies by 0.07 eV per atom and volumes by 1% on average. Its competing phases and elements may have used any of our builds. Put on one zero, their energies agreed within 0.13 meV per atom in nine of ten, but about one magnetic run in fifty ended in another state."}, "notes": ["A learned potential took the relaxation's first steps, and DFT finished it. No distortion of lower symmetry was looked for, except any that an order of spins or orbitals brings, so the crystal may be unstable against one.", "The hull is built from a list of measured and predicted phases of these elements, in the same method. Most of those were relaxed by a learned potential and then loosely by DFT, which in a few left the potential's cell as it was.", "In our tests the cohesive energies of 22 transition metals missed by 0.4 eV per atom on average, and a compound carries its elements' errors in proportion.", "Our list of phases has no other structure of this formula, so none was compared.", "The gap of a halide in r²SCAN is typically 25 to 35% too narrow, by our tests."], "structure": {"cell": {"a": 8.54}, "sites": [["He", "8c", 0.25, 0.25, 0.25], ["Ca", "4a", 0, 0, 0], ["Zr", "4b", 0.5, 0.5, 0.5], ["F", "24e", 0.264, 0, 0]], "relaxed_in": "r²SCAN", "before_relaxation": {"source": "a calculated one from the Open Quantum Materials Database", "space_group": "Fm-3m", "cell": {"a": 8.566}, "sites": [["He", "8c", 0.25, 0.25, 0.25], ["Ca", "4a", 0, 0, 0], ["Zr", "4b", 0.5, 0.5, 0.5], ["F", "24e", 0.2622, 0, 0]]}}, "values": {"formation_energy_eV_per_atom": -3.29, "energy_above_hull_meV_per_atom": 29, "cohesive_energy_eV_per_atom": 4.59, "band_gap_eV": 7.69, "gap_is_direct": true, "least_direct_gap_eV": 7.69, "density_g_per_cm3": 2.7, "volume_Å3_per_atom": 15.57, "magnetic_order": "none", "dimensions_of_bonding": 3, "is_polar": false, "nearest_neighbours_Å": {"Zr–F": 2.02, "Ca–F": 2.25, "He–F": 3.02}, "neighbours": {"He": "12 F at 3.02 Å", "Ca": "6 F at 2.25 Å [CaF₆ octahedron]", "Zr": "6 F at 2.02 Å [ZrF₆ octahedron]", "F": "1 Zr at 2.02 Å and 1 Ca at 2.25 Å"}, "lowest_mixture_of_other_formulas": [{"formula": "CaZrF6", "space_group": "P2_1/m", "share_of_atoms": 0.8, "formation_energy_eV_per_atom": -4.149, "structure_is_from": "our own calculations"}, {"formula": "He", "share_of_atoms": 0.2}], "energy_above_that_mixture_meV_per_atom": 29}, "notes_on_the_results": {"notes": ["Through its 12 F, He shares faces with 6 He, 4 Ca and 4 Zr, and corners with 12 He. Through its 6 F, Ca shares faces with 8 He, and corners with 6 Zr. Through its 6 F, Zr shares faces with 8 He, and corners with 6 Ca.", "The formation energy is relative to He atoms, fcc Ca, ω-Zr (lower in r²SCAN than its usual form) and F₂ molecules.", "No moments survive from a start with parallel spins.", "The band gap is direct, at Γ."]}, "run_times": {"relaxation_and_ground_state": ["The learned potential PET-MAD, first guess at the structure, which DFT may not use (10 atoms): 12 s on 4 vCPUs (AMD EPYC).", "r²SCAN single point (10 atoms, 4×4×4 k-mesh, spin-polarised): 9 s on 4 vCPUs (Intel Xeon).", "r²SCAN relaxation, 2 runs (10 atoms): 5 s (4×4×4 k-mesh, 5 steps) and 7 s (6×6×6 k-mesh, 2 steps) on 4 vCPUs (Intel Xeon).", "r²SCAN single point with band energies, 2 runs (10 atoms, 4×4×4 k-mesh): 4 s (bands at 2 k-points) and 10 s (bands at 32 k-points) on 4 vCPUs (Intel Xeon).", "Together these used 3.1 vCPU-minutes."]}}